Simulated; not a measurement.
{"formula": "CaPt2O4", "space_group": "P4_2/mmc", "property": "optical response and colour of a metal", "method": {"name": "r²SCAN", "program": "dft", "known_error": "In our tests on 21 metals, its reflectance near 633 nm missed the measured one by 4 percentage points in the median, but by 19 to 28 in copper, TiN and AuAl₂, and in an earlier test by 38 in VN."}, "notes": ["The spectrum is that of independent particles, without local fields or spin–orbit coupling. The free electrons' damping isn't calculated, but taken as 0.1 eV. The transitions between bands are smeared by 0.1 eV, and their lifetimes, which would smooth peaks and dips, are left out.", "These are the figures of the magnetic order that is given, and can change much with that order. The plasma energy and colour can be far off if the moments are false.", "The lowest plasmon is taken as the first energy at which ε₁ rises through zero with an ε₂ under 2, or under 5 if that zero is sharp. The strongest peak of energy loss can lie far higher.", "The remaining notes are on the crystal's structure and ground state.", "Without a U, r²SCAN can turn an insulating oxide or halide with moments into a metal.", "r²SCAN can give a metal moments that are too large, or that the real one lacks, and can choose the wrong order."], "caution": "The crystal's structure or ground state is in some doubt; see the notes after the results.", "values": {"unscreened_plasma_energy_of_free_electrons_eV": 2.99, "least_unscreened_plasma_energy_over_polarisations_eV": 2.4, "polarisation_of_plasmon_and_onset": "across c", "lowest_plasmon_eV": 2.56, "interband_onset_eV": null, "width_of_clear_window_above_plasmon_eV": 0.05, "reflectance_percent": {"450 nm": 13, "550 nm": 43, "633 nm": 43, "650 nm": 44}, "permittivity_at_633_nm": {"ε1": -1.5, "ε2": 2.8}, "dip_in_reflectance": {"wavelength_nm": 460, "reflectance_percent": 12}, "interband_ε2": {"0.5 eV": 46, "0.75 eV": 39, "1 eV": 12, "1.25 eV": 4.9, "1.5 eV": 2.9, "2 eV": 2.7, "3 eV": 3.0, "5 eV": 3.8}, "plasmonic_quality_−ε1/ε2_at_633_nm": 0.54, "colour_CIELAB": {"L*": 70, "a*": -8, "b*": 41, "C*": 42}, "sunlight_absorbed_by_an_opaque_piece_percent": 45, "daylight_through_a_10_nm_film_percent": 74, "width_of_hyperbolic_range_eV": 0.43, "absorption_of_a_small_sphere_in_water_um2_per_um3": {"400 to 700 nm": 35, "700 to 1350 nm": 13}, "mean_interband_ε2_from_800_to_2500_nm": 20}, "structure": {"cell": {"a": 5.708, "c": 5.669}, "sites": [["Ca", "2c", 0, 0.5, 0], ["Pt", "4j", 0.2414, 0, 0], ["O", "8n", 0.2426, 0.2426, 0.25]], "relaxed_in": "r²SCAN", "starting_structure": "a calculated one from the Materials Project"}, "ground_state": {"method": "r²SCAN", "program": "dft", "energy_above_hull_meV_per_atom": 119, "magnetic_order": "ferromagnetic", "kind_of_order_is_decided_in_this_method": false}, "notes_on_the_results": {"notes": ["A reflectance is a flat surface's at normal incidence, and the colour is that of its mirror reflection in daylight. They and ε are means over polarisations. The film is free-standing, and the sunlight is AM1.5G. The sphere is far smaller than the wavelength, and a value for a range is a mean over photon energy. The dip is the lowest clear local minimum from 390 to 750 nm, and its place is only rough.", "The crystal is so anisotropic that the film is calculated from the whole tensor of ε, and not from its mean. The film's value is the daylight that passes through flat grains which are much wider than the wavelength, averaged over all their orientations, for unpolarised light that falls face on. A single crystal 10 nm thick would pass 68 to 80%, depending on its orientation. A film whose grains are far smaller than its thickness would pass 74%, by Bruggeman's effective medium. We haven't tested either model of the grains against a measured film, and grains of a size between them can give a value outside both.", "The free electrons' plasma energy is 2.99 eV (3.2 across c and 2.4 along c). The plasmon is given for light polarised across c, where the crystal conducts best. With the transitions between bands, the lowest plasmon lies at 2.56 eV, where that polarisation's ε₁ rises through zero and ε₂, with the free electrons' part, is 1.0. By axis, the lowest plasmons are: 2.56 eV across c and none under 8 eV (a zero at 1.63 eV is too damped) along c.", "Up to 8 eV, the mean ε₂ of the transitions between bands has local peaks of 5.6 at 3.6 eV and 5.6 at 5.7 eV. For light polarised across c, the ε₂ of the transitions between bands is already over 1 at 0.3 eV, the lowest energy that is looked at, so no onset is given. It stays under 1 from the plasmon up to 2.61 eV, which is a clear window of 0.05 eV, less than the transitions are smeared by.", "At 633 nm, by axis, ε is −3.5 + 3.0i across c and 2.4 + 2.5i along c. Depending on the polarisation, it reflects 58% across c and 13% along c, a contrast of 44 points by the unrounded values.", "Between 0.5 and 5 eV, a small sphere of it in water absorbs with its most prominent peak at 2.20 eV, where its cross-section for each volume is 71 μm² per μm³ and ε is −2.7 + 1.9i for the polarisation that absorbs most. The sphere's plasmon needs ε₁ near −3.5 and a small ε₂.", "From 1.98 eV to 2.41 eV the crystal is hyperbolic: ε₁ is negative for one polarisation and positive for another, and in both larger in size than ε₂. The loss matters least at 2.24 eV, where ε is −2.4 + 1.7i across c and 4.3 + 1.5i along c. Its lower end is set by the positive ε₁, and just beyond it ε is 2.4 + 2.5i along c. Its upper end is set by the negative ε₁, and just beyond it ε is −1.1 + 1.1i across c.", "The remaining notes are on the crystal's structure and ground state.", "The magnetic order is undecided, since the lowest states are too close to rank with confidence.", "The moments vanish in a run with spin–orbit coupling, so the magnetic order that is given may exist only without it."]}, "run_times": {"this_property": ["r²SCAN single point with independent-particle optics (14 atoms, 432 k-points, 89 empty bands, spin-polarised): 26 min on 16 vCPUs (AMD EPYC)."]}}